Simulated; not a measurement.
{"material": "amorphous SiO₂/largely crystalline HfO₂ with an oxide layer of 75% Ce and 25% Al", "family": "dipole layers between amorphous silica and largely crystalline hafnia", "design": {"dopant": "Al", "codopant": "Ce", "share": 75}, "added_cations_1e14_per_cm2": {"Al": 1.81, "Ce": 5.44}, "method": "Learned potentials made this structure. NEP89 quenched the two films, and PET-MAD relaxed them, and then, with every mass set to 25 u, melted the middle of the stack at 5000 K, held it at 3200 K for 4.5 ps, cooled it to 1400 K in 9 ps and then to 100 K, and relaxed it. r²SCAN at 500 eV (PAW, Γ point, dipole correction) then relaxed it for up to 12 steps, towards 0.12 eV/Å. Atoms tagged 0 stayed where the potentials put them, and those tagged 2 moved as one body. The undoped stacks' and crystalline oxides' values were calculated beforehand in the DFT code, with the same PAW files. A threshold shift is the vacuum step of a blank, which is the same stack with a layer of HfO₂, less this stack's.", "check_against_measurements": "This method missed its check: for six elements, differences between mean shifts were 0.32 V off, where 0.25 was allowed and predicting no change gives 0.44. That supports a large change's direction, and not its size. The other quantities are unchecked. Measured with Al alone, in other stacks: +40 mV for each 10¹⁴/cm² (Suarez-Segovia et al., IEEE Electron Device Letters), and +0.12 V for 0.56 nm of its oxide (Zheng et al., IEEE Transactions on Electron Devices, 2022). No measured shift was compared for Ce.", "limits": "There is no silicon channel, gate metal or fixed charge, and the layer was put at the interface by hand. The potentials have no explicit long-range electrostatics. PET-MAD's energies favour large dipoles more than r²SCAN's do, so it probably exaggerates differences between layers. The slab's free faces can set its gap. The melt's height is fixed by an assumed volume for each oxide, which the added thickness mostly repeats.", "note": "This is one small glass. Its step scatters from glass to glass by 0.6 to 1.2 V, depending on the layer, so only the mean of many is a prediction. A state's shares are as the DFT code divides it among the atoms, and another division would give other shares.", "zero_of_the_shifts": "The blank only adds HfO₂ to HfO₂, which should shift nothing, yet its vacuum step lies 0.26 ± 0.05 V from that of the stack with no layer, for an unknown cause. So the zero of these shifts is unsure by about that much, and those from the blank were mostly more negative than the measured ones.", "threshold_shift_of_all_cells_V": {"mean": -0.369, "standard_error": 0.062, "cells": 121, "mean_from_the_stack_with_no_layer": -0.102}, "r2SCAN": {"vacuum_step_hafnia_less_silica_eV": -0.984, "slab_gap_eV": 1.414, "highest_filled_state_shares": {"O": 0.93, "Si": 0.0, "Hf": 0.03, "Ce": 0.04, "Al": 0.0}, "lowest_empty_state_shares": {"O": 0.04, "Si": 0.0, "Hf": 0.0, "Ce": 0.96, "Al": 0.0}, "threshold_shift_V": -0.536, "largest_force_left_eV_per_angstrom": 0.085, "dopants": {"Al": {"effective_coordination_number": 3.95, "oxygen_bond_angstrom": 1.767, "share_of_its_oxygens_on_Si": 0.62, "share_of_its_oxygens_on_Hf": 0.25}, "Ce": {"effective_coordination_number": 5.35, "oxygen_bond_angstrom": 2.251, "share_of_its_oxygens_on_Si": 0.2, "share_of_its_oxygens_on_Hf": 0.72}}, "Si_O_Si_bridges": 41, "oxygens_on_one_Si": 14, "O_O_bonds": 0}, "structure_from_the_learned_potentials": {"cell_angstrom": [10.5, 10.5, 29.0], "elements": "O Si O Si O O O Si O O Si Si O O Si Si O Si O Si O O O O O O Si O O Si Si O Si O O O O O O O O O Si O Si Si Si Si O O O O O O O O Si Si O O O O Si Si O O Si O O O O Si O O Hf O Hf O O O O O O O Hf Hf O Hf O O O O O O O O O O O Hf O Hf O O O Hf Hf O Hf O Hf O O O O Hf O O O O O Hf Hf Hf O Hf O Hf O O O O O Hf Hf O Hf Hf Hf O Hf O Hf O O O Ce O O O O Ce Ce O O Ce Al O Al Ce O O O O O Ce O", "tags": "10011010111001110001011000111001110010000001100101111000100010110011111012112111111111122212211122222221211122212221212122211111222121122221112211111111111111111111111", "positions_angstrom": [[6.204, 1.672, 12.319], [8.084, 5.656, 6.526], [2.458, 1.23, 7.722], [1.493, 10.255, 12.39], [4.199, 6.122, 9.828], [4.621, 7.228, 5.431], [2.381, 2.97, 9.841], [8.967, 0.831, 7.11], [2.514, 5.057, 11.539], [5.769, 8.268, 10.357], [2.062, 3.49, 11.367], [7.81, 8.662, 6.728], [7.625, 8.585, 8.361], [8.225, 6.686, 10.412], [3.252, 6.408, 11.098], [6.648, 9.29, 9.474], [8.011, 5.58, 8.154], [2.859, 3.557, 5.693], [8.404, 7.239, 6.199], [8.713, 7.786, 11.476], [5.014, 1.647, 7.169], [5.892, 10.07, 17.294], [0.485, 3.229, 11.639], [6.356, 9.006, 6.096], [0.539, 3.223, 7.891], [4.599, 8.04, 7.894], [7.038, 1.456, 10.929], [9.302, 4.373, 10.101], [9.872, 7.241, 12.386], [5.016, 5.669, 5.845], [3.93, 6.607, 8.321], [7.227, 10.377, 10.57], [1.255, 7.4, 9.149], [0.013, 4.211, 17.706], [9.648, 1.973, 6.162], [4.716, 5.544, 7.423], [0.804, 0.066, 10.919], [10.43, 6.488, 8.878], [6.643, 5.344, 5.761], [5.637, 10.237, 8.684], [2.336, 6.854, 8.078], [2.965, 3.714, 7.304], [6.07, 1.26, 8.316], [5.005, 7.046, 15.049], [5.723, 8.156, 11.961], [10.417, 3.417, 6.372], [4.815, 8.59, 6.365], [4.759, 5.396, 15.268], [9.85, 0.458, 8.405], [9.311, 9.018, 10.513], [8.962, 1.161, 14.91], [0.642, 0.174, 16.049], [2.015, 7.341, 10.606], [3.967, 4.629, 5.098], [7.546, 1.38, 7.669], [0.984, 8.976, 8.97], [10.156, 0.072, 14.728], [3.644, 0.997, 6.58], [3.87, 9.921, 6.15], [9.304, 4.615, 6.141], [0.562, 0.56, 13.446], [1.226, 3.705, 5.389], [9.034, 5.777, 9.378], [9.391, 3.42, 11.401], [8.76, 9.914, 6.323], [3.258, 1.998, 5.333], [10.399, 9.955, 9.684], [7.301, 7.954, 12.371], [6.148, 2.101, 9.705], [8.672, 3.912, 12.76], [4.652, 2.845, 20.186], [2.073, 2.758, 8.257], [2.969, 0.196, 17.443], [3.195, 9.252, 22.08], [4.636, 0.83, 13.446], [4.592, 0.063, 19.696], [1.443, 8.138, 22.366], [4.738, 5.506, 19.669], [2.244, 7.992, 15.613], [8.138, 3.338, 16.269], [3.337, 5.108, 14.487], [1.307, 5.63, 19.778], [9.783, 1.628, 18.019], [1.454, 3.488, 15.438], [4.979, 3.848, 18.435], [3.04, 6.652, 19.798], [1.345, 0.558, 19.34], [10.193, 0.225, 23.468], [8.442, 4.322, 23.894], [4.941, 4.322, 23.902], [1.548, 8.115, 20.261], [8.445, 1.516, 23.843], [1.445, 9.576, 23.892], [5.13, 7.95, 20.262], [8.944, 2.78, 20.233], [5.943, 4.483, 14.635], [10.192, 9.252, 22.079], [8.442, 9.574, 23.894], [4.942, 6.765, 23.845], [3.194, 5.472, 23.47], [10.19, 1.475, 21.884], [3.195, 0.221, 23.471], [1.44, 6.766, 23.837], [8.222, 7.918, 20.302], [1.439, 1.518, 23.841], [9.795, 0.737, 19.809], [10.145, 7.379, 19.654], [2.896, 7.409, 18.007], [6.693, 0.223, 23.471], [3.195, 4.002, 22.08], [8.441, 2.887, 22.368], [0.216, 7.162, 17.684], [6.689, 4.003, 22.081], [3.195, 1.475, 21.888], [4.943, 9.573, 23.898], [3.559, 8.344, 14.239], [6.688, 6.726, 21.889], [5.883, 2.241, 17.542], [6.69, 9.254, 22.078], [1.442, 2.89, 20.26], [10.192, 6.724, 21.884], [8.442, 8.138, 22.368], [6.691, 5.471, 23.472], [8.539, 4.934, 17.354], [3.296, 2.59, 17.927], [10.432, 4.097, 19.756], [8.964, 5.634, 19.372], [4.555, 1.042, 16.557], [1.446, 4.324, 23.894], [3.194, 6.725, 21.887], [4.946, 1.516, 23.847], [10.086, 9.321, 19.03], [8.444, 6.763, 23.838], [6.661, 6.442, 19.751], [6.188, 9.532, 19.279], [10.194, 4.0, 22.079], [4.943, 8.135, 22.369], [1.444, 2.886, 22.367], [10.194, 5.472, 23.467], [8.125, 6.378, 16.128], [3.201, 1.419, 19.737], [3.722, 2.066, 14.92], [4.942, 2.885, 22.371], [6.691, 1.477, 21.887], [4.116, 10.031, 15.027], [3.039, 0.199, 12.412], [1.195, 2.123, 17.01], [8.376, 9.566, 16.662], [7.812, 0.253, 19.295], [2.876, 2.85, 12.61], [6.827, 4.789, 18.423], [1.525, 9.172, 17.794], [7.094, 8.17, 16.068], [6.136, 1.242, 15.0], [4.381, 5.024, 16.812], [1.584, 5.955, 16.384], [2.786, 3.429, 14.277], [6.632, 7.706, 18.203], [0.215, 7.759, 13.795], [7.444, 2.95, 14.224], [1.658, 8.696, 13.068], [8.549, 2.05, 11.021], [4.295, 7.159, 12.201], [5.239, 9.33, 12.943], [9.731, 9.031, 14.483], [7.811, 1.078, 17.072], [0.476, 6.317, 14.775]]}, "structure_after_r2SCAN": {"cell_angstrom": [10.5, 10.5, 29.0], "elements": "O Si O Si O O O Si O O Si Si O O Si Si O Si O Si O O O O O O Si O O Si Si O Si O O O O O O O O O Si O Si Si Si Si O O O O O O O O Si Si O O O O Si Si O O Si O O O O Si O O Hf O Hf O O O O O O O Hf Hf O Hf O O O O O O O O O O O Hf O Hf O O O Hf Hf O Hf O Hf O O O O Hf O O O O O Hf Hf Hf O Hf O Hf O O O O O Hf Hf O Hf Hf Hf O Hf O Hf O O O Ce O O O O Ce Ce O O Ce Al O Al Ce O O O O O Ce O", "tags": "10011010111001110001011000111001110010000001100101111000100010110011111012112111111111122212211122222221211122212221212122211111222121122221112211111111111111111111111", "positions_angstrom": [[6.209, 1.772, 12.262], [8.084, 5.656, 6.526], [2.458, 1.23, 7.722], [1.479, 10.338, 12.311], [4.207, 6.14, 9.832], [4.621, 7.228, 5.431], [2.412, 2.984, 9.823], [8.967, 0.831, 7.11], [2.527, 5.082, 11.529], [5.805, 8.29, 10.352], [2.095, 3.517, 11.333], [7.81, 8.662, 6.728], [7.625, 8.585, 8.361], [8.227, 6.68, 10.421], [3.255, 6.443, 11.091], [6.671, 9.317, 9.471], [8.011, 5.58, 8.154], [2.859, 3.557, 5.693], [8.404, 7.239, 6.199], [8.715, 7.789, 11.478], [5.014, 1.647, 7.169], [5.916, 10.284, 17.176], [0.524, 3.249, 11.62], [6.356, 9.006, 6.096], [0.539, 3.223, 7.891], [4.599, 8.04, 7.894], [7.065, 1.504, 10.899], [9.343, 4.366, 10.04], [9.862, 7.244, 12.394], [5.016, 5.669, 5.845], [3.93, 6.607, 8.321], [7.255, 10.422, 10.55], [1.251, 7.401, 9.143], [0.012, 4.469, 17.525], [9.648, 1.973, 6.162], [4.716, 5.544, 7.423], [0.801, 0.143, 10.85], [10.43, 6.488, 8.878], [6.643, 5.344, 5.761], [5.637, 10.237, 8.684], [2.336, 6.854, 8.078], [2.965, 3.714, 7.304], [6.07, 1.26, 8.316], [4.917, 7.23, 14.913], [5.733, 8.222, 11.953], [10.417, 3.417, 6.372], [4.815, 8.59, 6.365], [4.72, 5.578, 15.106], [9.85, 0.458, 8.405], [9.317, 9.025, 10.515], [8.933, 1.36, 14.714], [0.547, 0.374, 15.947], [2.008, 7.35, 10.597], [3.967, 4.629, 5.098], [7.546, 1.38, 7.669], [0.984, 8.976, 8.97], [10.119, 0.253, 14.59], [3.644, 0.997, 6.58], [3.87, 9.921, 6.15], [9.304, 4.615, 6.141], [0.606, 0.71, 13.358], [1.226, 3.705, 5.389], [9.036, 5.787, 9.372], [9.435, 3.464, 11.365], [8.76, 9.914, 6.323], [3.258, 1.998, 5.333], [10.394, 9.958, 9.665], [7.3, 7.969, 12.376], [6.165, 2.135, 9.68], [8.72, 4.061, 12.677], [4.639, 3.096, 20.028], [2.073, 2.758, 8.257], [2.887, 0.45, 17.221], [3.163, 9.52, 21.899], [4.625, 0.984, 13.377], [4.596, 0.33, 19.462], [1.41, 8.405, 22.184], [4.723, 5.748, 19.485], [2.16, 8.19, 15.442], [8.15, 3.572, 16.114], [3.312, 5.244, 14.326], [1.309, 5.858, 19.604], [9.791, 1.894, 17.888], [1.452, 3.63, 15.302], [4.998, 4.07, 18.278], [3.028, 6.887, 19.637], [1.344, 0.797, 19.161], [10.161, 0.492, 23.287], [8.41, 4.59, 23.713], [4.909, 4.589, 23.721], [1.526, 8.362, 20.06], [8.412, 1.784, 23.662], [1.413, 9.844, 23.711], [5.094, 8.204, 20.086], [8.909, 3.046, 20.046], [5.916, 4.691, 14.474], [10.16, 9.52, 21.898], [8.41, 9.842, 23.713], [4.91, 7.032, 23.664], [3.162, 5.74, 23.289], [10.158, 1.742, 21.702], [3.163, 0.489, 23.29], [1.408, 7.034, 23.656], [8.163, 8.21, 20.112], [1.407, 1.785, 23.66], [9.812, 0.997, 19.668], [10.099, 7.65, 19.49], [2.86, 7.566, 17.808], [6.661, 0.49, 23.289], [3.163, 4.27, 21.898], [8.409, 3.154, 22.187], [0.176, 7.388, 17.543], [6.657, 4.271, 21.9], [3.162, 1.743, 21.707], [4.911, 9.841, 23.716], [3.488, 8.559, 14.088], [6.655, 6.994, 21.707], [5.912, 2.467, 17.403], [6.658, 9.521, 21.897], [1.387, 3.125, 20.063], [10.16, 6.992, 21.703], [8.409, 8.405, 22.187], [6.659, 5.739, 23.291], [8.522, 5.206, 17.153], [3.305, 2.82, 17.79], [10.393, 4.357, 19.575], [8.928, 5.902, 19.194], [4.576, 1.224, 16.484], [1.414, 4.592, 23.713], [3.162, 6.993, 21.706], [4.914, 1.784, 23.666], [10.072, 9.579, 18.856], [8.412, 7.031, 23.657], [6.639, 6.674, 19.575], [6.214, 9.761, 19.164], [10.162, 4.268, 21.898], [4.911, 8.403, 22.188], [1.412, 3.154, 22.186], [10.162, 5.74, 23.286], [8.025, 6.639, 15.952], [3.19, 1.674, 19.603], [3.742, 2.222, 14.851], [4.91, 3.153, 22.19], [6.659, 1.745, 21.706], [4.165, 10.175, 14.953], [3.054, 0.188, 12.387], [1.211, 2.305, 16.891], [8.34, 9.785, 16.449], [7.833, 0.5, 19.137], [2.956, 2.862, 12.542], [6.82, 5.038, 18.227], [1.482, 9.365, 17.604], [6.969, 8.437, 15.905], [6.149, 1.418, 14.912], [4.345, 5.209, 16.65], [1.591, 6.108, 16.324], [2.804, 3.554, 14.179], [6.598, 7.943, 18.039], [0.19, 7.877, 13.762], [7.426, 3.133, 14.088], [1.588, 8.781, 12.948], [8.571, 2.095, 11.042], [4.271, 7.262, 12.173], [5.287, 9.452, 12.877], [9.71, 9.213, 14.319], [7.84, 1.309, 16.942], [0.411, 6.436, 14.764]]}, "run_times": ["melt and quench of 2 cells with the learned potential PET-MAD, 64 runs (167 atoms): 2,063 to 5,557 s each on 4 vCPUs (AMD EPYC, Intel Xeon).", "r²SCAN relaxation, 128 runs (167 atoms): 404 to 10,695 s each on 16 vCPUs (AMD EPYC, Intel Xeon).", "HSE06 single point, 3 runs (167 atoms): 471 to 1,102 s each on 16 vCPUs (AMD EPYC, Intel Xeon)."]}